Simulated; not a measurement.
{"formula": "CsHg4I", "space_group": "F-43m", "property": "relaxed structure and formation energy", "method": {"name": "r²SCAN", "program": "our DFT code", "known_error": "On alloys and other crystals with few anions or none in our tests, it missed measured formation enthalpies by 0.05 eV per atom and volumes by 1.5% on average. Its competing phases and elements may have used any of our builds. Put on one zero, their energies agreed within 0.13 meV per atom in nine of ten, but about one magnetic run in fifty ended in another state."}, "notes": ["A learned potential took the relaxation's first steps, and DFT finished it. No distortion of lower symmetry was looked for, except any that an order of spins or orbitals brings, so the crystal may be unstable against one.", "The values with spin–orbit coupling rest on a further run, with no atom moved. All the others leave it out. In our tests on six compounds, our DFT code and VASP differed by 0.01 eV per atom on average in the coupling's effect on the formation energy.", "The hull is built from a list of measured and predicted phases of these elements, in the same method. Most of those were relaxed by a learned potential and then loosely by DFT, which in a few left the potential's cell as it was.", "The formation energy is relative to bcc Cs, solid Hg and solid I₂.", "Our list of phases has no other structure of this formula, so none was compared.", "With spin–orbit coupling a gap in r²SCAN is usually too narrow, so it needn't be nearer the real one than the gap without."], "caution": "Some of these results are doubtful; see the notes after them.", "structure": {"cell": {"a": 9.52}, "sites": [["Cs", "4a", 0, 0, 0], ["Hg", "16e", 0.6233, 0.6233, 0.6233], ["I", "4c", 0.25, 0.25, 0.25]], "relaxed_in": "r²SCAN", "before_relaxation": {"source": "a calculated one from the Alexandria database", "space_group": "F-43m", "cell": {"a": 9.691}, "sites": [["Cs", "4a", 0, 0, 0], ["Hg", "16e", 0.6233, 0.6233, 0.6233], ["I", "4c", 0.25, 0.25, 0.25]]}}, "values": {"formation_energy_eV_per_atom": -0.504, "energy_above_hull_meV_per_atom": 89, "cohesive_energy_eV_per_atom": 1.14, "band_gap_eV": 0.9, "gap_is_direct": false, "least_direct_gap_eV": 1.19, "density_g_per_cm3": 8.18, "volume_Å3_per_atom": 35.95, "magnetic_order": "none", "formation_energy_with_spin_orbit_eV_per_atom": -0.465, "band_gap_with_spin_orbit_eV": 0.62, "least_direct_gap_with_spin_orbit_eV": 0.97, "dimensions_of_bonding": 3, "is_polar": false, "nearest_neighbours_Å": {"Hg–Hg": 3.32, "Hg–I": 3.94, "Cs–Hg": 3.95}, "neighbours": {"Cs": "12 Hg at 3.95 Å and 4 I at 4.12 Å [CsI₄ tetrahedron]", "Hg": "6 Hg (3 at 3.32 and 3 at 3.41 Å), 3 I at 3.94 Å and 3 Cs at 3.95 Å", "I": "12 Hg at 3.94 Å and 4 Cs at 4.12 Å"}, "lowest_mixture_of_other_formulas": [{"formula": "Hg", "share_of_atoms": 0.667}, {"formula": "CsI", "space_group": "Pm-3m", "share_of_atoms": 0.333, "formation_energy_eV_per_atom": -1.78, "structure_is_from": "the Materials Project"}], "energy_above_that_mixture_meV_per_atom": 89}, "notes_on_the_results": {"notes": ["Through its 3 I, Hg shares edges with 3 Hg, and corners with 27 Hg (Hg–I–Hg 51 to 144°). That count leaves out Cs.", "No moments survive from a start with parallel spins.", "The band gap is indirect, from W to Γ. The least direct gap lies at Γ.", "Without spin–orbit coupling, a narrow gap in r²SCAN of a compound of Sb, Te, Hg or Tl can be too wide as well as too narrow."]}, "run_times": {"relaxation_and_ground_state": ["The learned potential PET-MAD, first guess at the structure, which DFT may not use (6 atoms): 14 s on 4 vCPUs (AMD EPYC).", "Our DFT code, r²SCAN single point, 3 runs (6 atoms): from 11 s (4×4×4 k-mesh) to 22 s (4×4×4 k-mesh, spin-polarised) on 4 vCPUs (Intel Xeon), summing to 45 s.", "Our DFT code, r²SCAN relaxation, 2 runs (6 atoms): 10 s (5×5×5 k-mesh, 4 steps) and 12 s (6×6×6 k-mesh, 3 steps) on 4 vCPUs (Intel Xeon).", "Our DFT code, r²SCAN single point with band energies, 2 runs (6 atoms, 5×5×5 k-mesh): 13 s (bands at 5 k-points) and 20 s (bands at 30 k-points) on 4 vCPUs (Intel Xeon).", "Our DFT code, r²SCAN+SOC single point with band energies (6 atoms, 4×4×4 k-mesh, bands at 6 k-points): 29 s on 4 vCPUs (Intel Xeon).", "Our DFT code, r²SCAN+SOC single point with band energies (6 atoms, 4×4×4 k-mesh, with a search for the band edges over many further k-points): 9 s on 16 vCPUs (Intel Xeon).", "Together these used 12 vCPU-minutes."]}}